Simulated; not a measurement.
{"formula": "Sr2Zn2In", "space_group": "C2/c", "property": "relaxed structure and formation energy", "method": {"name": "r²SCAN", "program": "dft", "known_error": "On alloys and other crystals with few anions or none in our tests, it missed measured formation enthalpies by 0.05 eV per atom and volumes by 1.5% on average. Its competing phases and elements may have used one too. Put on one zero, their energies agreed within 0.13 meV per atom in nine of ten, but about one magnetic run in fifty ended in another state."}, "notes": ["A learned potential took the relaxation's first steps, and DFT finished it. No distortion of lower symmetry was looked for, except any that an order of spins or orbitals brings, so the crystal may be unstable against one.", "The hull is built from a list of measured and predicted phases of these elements, in the same method. Most of those were relaxed by a learned potential and then loosely by DFT, which in a few left the potential's cell as it was.", "The states at the Fermi level are averaged over about 0.1 eV.", "Our list of phases has no other structure of this formula, so none was compared."], "structure": {"cell": {"a": 10.471, "b": 6.233, "c": 8.654, "beta": 102.65}, "sites": [["Sr", "8f", 0.1475, 0.1414, 0.1473], ["Zn", "8f", 0.1434, 0.354, 0.4989], ["In", "4e", 0, 0.6292, 0.25]], "relaxed_in": "r²SCAN", "before_relaxation": {"source": "a calculated one from the Alexandria database", "space_group": "C2/c", "cell": {"a": 10.63, "b": 6.257, "c": 8.702, "beta": 102.69}, "sites": [["Sr", "8f", 0.1479, 0.1395, 0.1478], ["Zn", "8f", 0.1426, 0.356, 0.498], ["In", "4e", 0, 0.6338, 0.25]]}}, "values": {"formation_energy_eV_per_atom": -0.368, "energy_above_hull_meV_per_atom": 5, "cohesive_energy_eV_per_atom": 2.15, "band_gap_eV": 0.0, "states_at_fermi_level_per_eV_per_atom": 0.43, "unenhanced_sommerfeld_coefficient_mJ_per_K2_per_mol_of_atoms": 1.01, "density_g_per_cm3": 5.07, "volume_Å3_per_atom": 27.55, "magnetic_order": "none", "dimensions_of_bonding": 3, "is_polar": false, "nearest_neighbours_Å": {"Zn–Zn": 2.58, "Zn–In": 2.9, "Sr–Zn": 3.29}, "neighbours": {"Sr": "6 Zn at 3.29 to 3.39 Å, 4 In at 3.60 to 3.74 Å and 5 Sr at 3.89 to 3.98 Å", "Zn": "1 Zn at 2.58 Å, 2 In at 2.90 Å and 6 Sr at 3.29 to 3.39 Å", "In": "4 Zn at 2.90 Å and 8 Sr at 3.60 to 3.74 Å [distorted icosahedron]"}, "lowest_mixture_of_other_formulas": [{"formula": "SrZn2", "space_group": "Imma", "share_of_atoms": 0.6, "formation_energy_eV_per_atom": -0.246, "structure_is_from": "the Materials Project"}, {"formula": "SrIn", "space_group": "Fdd2", "share_of_atoms": 0.4, "formation_energy_eV_per_atom": -0.564, "structure_is_from": "the Materials Project"}], "energy_above_that_mixture_meV_per_atom": 5}, "notes_on_the_results": {"notes": ["The formation energy is relative to fcc Sr (ferromagnetic in r²SCAN, unlike the real metal; the moments lower it by about 8 meV per atom), hcp Zn and tetragonal In.", "The relaxed crystal is itself among the listed phases, one from Alexandria.", "No lower state came from starting with parallel or opposed spins."]}, "run_times": {"relaxation_and_ground_state": ["The learned potential PET-MAD, first guess at the structure, which DFT may not use (10 atoms): 12 s on 4 vCPUs (AMD EPYC).", "r²SCAN single point, 2 runs (10 atoms): 15 s (30 k-points, spin-polarised) and 18 s (128 k-points, light settings) on 4 vCPUs (AMD EPYC).", "r²SCAN single point, 9 runs: from 10 s (10 atoms, 128 k-points, spin-polarised, light settings) to 24 s (20 atoms, 64 k-points, spin-polarised, light settings) on 16 vCPUs (AMD EPYC), summing to 2.3 min.", "r²SCAN relaxation (10 atoms, 144 k-points, 5 steps): 16 s on 16 vCPUs (AMD EPYC).", "r²SCAN single point with band energies (10 atoms, 192 k-points, bands at 234 k-points): 19 s on 16 vCPUs (AMD EPYC).", "Together these used 50 vCPU-minutes."]}}